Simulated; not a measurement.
{"formula": "NaZnP", "space_group": "P4/nmm", "property": "point defect", "of": {"defect": "Na on Zn's site"}, "method": {"name": "HSE06 supercell at one k-point, with the atoms held where r²SCAN left them after a search in PBEsol, and corrected for its size", "program": "VASP 6.6.1, with our DFT code for the band gap and the permittivities, and pydefect 0.10.1 for the correction"}, "notes": ["Charges from +1 to −1 were calculated, in a supercell of 48 atoms whose images lie 10.6 Å apart. There, at one mean-value k-point, away from Γ, VASP relaxed nine defect structures with PBEsol, and then, with r²SCAN, the best at each charge that the defect held. A relaxation stops, often at its first step in the second functional, once it is predicted to gain under 4 meV more in the first or 8 meV in the second, and that gain is counted. One that runs out of steps may have up to 50 meV left. The size correction (after Kumagai and Oba) uses a static permittivity of 10.8 to 18.2 by axis.", "Only the nearest neighbours are listed, so longer bonds may be left out.", "A shallow level's depth isn't the hybrid's own, since the model takes its mass and permittivity from the study in r²SCAN.", "The remaining notes are on the crystal's structure and ground state.", "A real form can lie above another if it is made at high pressure or temperature. DFT can also misrank two forms, as r²SCAN puts rutile above anatase, and hcp Co above bcc.", "The gap in r²SCAN is typically 20 to 30% too narrow, by our tests."], "caution": "Some of these results are doubtful; see the notes after them.", "structure": {"origin_choice": 2, "cell": {"a": 4.03, "c": 6.864}, "sites": [["Na", "2c", 0.25, 0.25, 0.3552], ["Zn", "2a", 0.75, 0.25, 0], ["P", "2c", 0.25, 0.25, 0.7886]], "relaxed_in": "r²SCAN", "starting_structure": "a calculated one from the Materials Project"}, "values": {"host_band_gap_eV": 1.77, "stable_charges": [0, -1], "transition_levels": [{"charges": "0/-1", "above_valence_band_eV": 0.04, "below_conduction_band_eV": 1.73, "kind": "shallow acceptor"}]}, "ground_state": {"method": "r²SCAN", "program": "our DFT code", "energy_above_hull_meV_per_atom": 21, "magnetic_order": "none"}, "notes_on_the_results": {"notes": ["VASP then ran HSE06 on two of the defect's structures and on the perfect cell, with the atoms held. Those are the states that were stable in r²SCAN or might become so, and the hybrid hasn't tested any other charge. The valence-band top is the perfect cell's highest level, moved by r²SCAN's step from its k-point to the true top, and the gap of 1.8 eV is HSE06's by our DFT code.", "As the Fermi level rises through the gap, the defect's charge goes from 0 to −1. (0/−1) is shallow: no deeper state of its hole was found, and a hydrogen-like model with a calculated band mass of 0.64 free-electron masses binds it by roughly 0.038 eV. No positive state was found to be stable in the gap.", "Counting from the valence-band top, the study from r²SCAN's energies, in the same gap, has (0/−1) shallow, about 0.038 eV from the valence-band top by a hydrogen-like model.", "At a charge of −1, it has 4 P at 2.64 Å, 4 Zn at 2.84 Å and 4 Na at 3.14 Å, where Zn had 4 P at 2.48 Å, 4 Zn at 2.85 Å and 4 Na at 3.16 Å.", "In HSE06 some of the charge is in a band at a charge of 0, so that state is left out.", "These further numbers aren't settled. A state at a charge of 0 isn't counted, since some of the charge is in a band. If it is counted, then by HSE06's own states, at 0 and −1, (0/−1) lies 0.19 eV inside the valence band. The energy of so spread a hole depends on the cell. At its one k-point, the perfect crystal's highest filled level lies 0.58 eV below the valence-band top, and the hole gains up to 0.15 eV by exchange with itself.", "The remaining notes are on the crystal's structure and ground state.", "The crystal lies 21 meV per atom above another structure of this formula, one built by analogy with a form of KZnP, in space group P6_3/mmc."], "on_the_method": {"known_error": "This sort of defect wasn't checked systematically, but donors' levels deeper than 0.1 eV were 0.3 eV from measured ones on average, and anion vacancies' 0.5 eV."}}, "run_times": {"this_property": ["Our DFT code, r²SCAN single point (6 atoms, 96 k-points): 4 s on 4 vCPUs (AMD EPYC).", "Our DFT code, HSE06 single point with band energies (6 atoms, 128 k-points, bands at 3 k-points): 28 s on 16 vCPUs (AMD EPYC).", "Our DFT code, r²SCAN single point with band energies (6 atoms, 245 k-points, bands at 4 k-points): 4 s on 4 vCPUs (AMD EPYC).", "Our DFT code, r²SCAN DFPT Γ-point phonons, permittivity and Born charges with their ground state (6 atoms, 192 k-points, 1,352-point k-mesh for the density and further k-points of its own for the field's response): 36 s on 16 vCPUs (Intel Xeon).", "pydefect, finite-size charge corrections, 9 runs: 2 to 3 s each on 4 vCPUs, summing to 19 s.", "Its runs, timed or not, include those on the perfect crystal, and the semilocal search for the defect's structures."]}}